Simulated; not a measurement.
{"formula": "Ni3MnSe6", "space_group": "R3", "property": "Bader charges", "method": {"name": "r²SCAN, with Bader's analysis of the density", "program": "our DFT code", "known_error": "In our tests on over 100 crystals, our DFT code's and VASP's mean charges of an element differed by 0.01 e in the median, and by about 0.3 e at most, in perchlorates, where our DFT code's match a calculation with all the electrons."}, "notes": ["A Bader charge is not an oxidation state: in a salt it's usually smaller, and in an alloy it also counts how the atoms share the space.", "Our own script averages the atoms' charges, and gives any maximum of the density on a bond between two like atoms of a non-metal or metalloid to those atoms.", "Electrons between the atoms, as in an electride, count as an atom's unless the density has a maximum there.", "The remaining notes are on the crystal's structure and ground state.", "A non-collinear magnetic order, of which none was calculated, may be lower.", "Without a U, r²SCAN can turn an insulating sulfide or selenide with moments into a metal, as r²SCAN did GaV₄S₈ in our tests, though most such metals had no gap in HSE06 either.", "r²SCAN can give a metal moments that are too large, or that the real one lacks, and can choose the wrong order."], "caution": "The crystal's structure or ground state is in some doubt; see the notes after the results.", "structure": {"cell": {"a": 6.207, "c": 16.355}, "sites": [["Ni", "3a", 0, 0, 0], ["Ni", "3a", 0, 0, 0.1917], ["Ni", "3a", 0, 0, 0.5013], ["Mn", "3a", 0, 0, 0.6912], ["Se", "9b", 0.0041, 0.6883, 0.5946], ["Se", "9b", 0.0092, 0.3092, 0.0964]], "relaxed_in": "r²SCAN", "starting_structure": "a calculated one from the Alexandria database"}, "values": {"mean_charges_e": {"Ni": 0.55, "Mn": 1.12, "Se": -0.46}, "mean_basin_volumes_Å3": {"Ni": 10.9, "Mn": 10.7, "Se": 23.1}}, "ground_state": {"method": "r²SCAN", "program": "our DFT code", "energy_above_hull_meV_per_atom": 81, "magnetic_order": "antiferromagnetic", "kind_of_order_is_decided_in_this_method": false}, "notes_on_the_results": {"notes": ["The remaining notes are on the crystal's structure and ground state.", "The magnetic order is undecided, since the lowest states are too close to rank with confidence.", "In its magnetic order, a distortion strains the crystal by up to 0.3% and shifts atoms by up to 0.03 Å, which is averaged out in the structure that is given."]}, "run_times": {"this_property": ["Our DFT code, r²SCAN single point with Bader charges (20 atoms, 256 k-points, spin-polarised): 7.9 min on 16 vCPUs (AMD EPYC)."]}}